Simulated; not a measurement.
{"formula": "Na3Ca3GaP4", "space_group": "P6_3mc", "property": "lattice thermal conductivity", "of": {"temperature_K": 300}, "method": {"name": "the phonons' Boltzmann equation with three-phonon, four-phonon and isotope scattering, and wave-like tunnelling between branches, on forces from r²SCAN", "program": "The DFT code, phono3py 4.13 and FourPhonon 1.3, with our own scripts for the force constants", "known_error": "In our test of r²SCAN near 300 K on 44 crystals that are bonded in three dimensions, it lay typically 13% above single crystals' measured values and 50% above polycrystals', and one in ten was off by a factor of 2."}, "notes": ["The conductivity is a mean over directions, for the perfect lattice as it is at 0 K, whether or not that survives to this temperature.", "The force constants were fitted to the forces in 64 randomly displaced supercells, with Born charges found by perturbation theory with r²SCAN.", "The strongest bonds set the cubic forces' share, which says little of a loosely held atom.", "The carriers' medians are weighted by the heat that each mode carries, and that of the free path needn't be the product of the other two. These medians follow whichever modes still carry the heat, so more scattering can raise them.", "Branches are counted from the lowest at each wavevector.", "The phonons' mesh has 343 wavevectors, and a listed mode's share of the heat is that of all its equivalent wavevectors together. The modes nearest Γ also stand for the longer waves that the mesh misses, so their shares, and those of the lowest frequencies, depend on the mesh.", "Tunnelling between branches is in the conductivity, and is left out of the shares of the heat and of the medians.", "An element's sites are numbered in the order in which the structure lists them.", "Wavevectors q are in the reciprocal axes of the conventional cell.", "The remaining notes are on the crystal's structure and ground state.", "The gap in r²SCAN is typically 20 to 30% too narrow, by our tests."], "values": {"conductivity_W_per_m_K": 1.8, "conductivity_by_axis_W_per_m_K": {"a": 1.7, "b": 1.7, "c": 2.0}, "isotopically_pure_conductivity_W_per_m_K": 1.8, "conductivity_in_100_nm_grains_W_per_m_K": 1.4, "conductivity_by_axis_within_one_100_nm_grain_W_per_m_K": {"a": 1.3, "b": 1.3, "c": 1.4}, "frequency_below_which_heat_is_carried_in_100_nm_grains_cm-1": {"50%": 50, "90%": 184}, "percent_of_heat_by_the_lowest_three_branches_in_100_nm_grains": 72, "lattice_thermal_diffusivity_mm2_per_s": 1.1, "isochoric_heat_capacity_MJ_per_m3_K": 1.66, "heat_carriers": {"median_free_path_nm": 30, "median_speed_km_per_s": 3.0, "median_lifetime_ps": 9.7, "percent_of_heat_capacity_that_carries_half_the_heat": 0.37}, "frequency_below_which_heat_is_carried_cm-1": {"50%": 45, "90%": 156}, "percent_of_heat_by_frequency_cm-1": {"0 to 25": 14, "25 to 50": 49, "50 to 75": 17, "75 to 100": 4, "100 to 125": 2, "125 to 150": 3, "150 to 175": 3, "175 to 200": 2, "200 to 225": 2, "over 225": 4}, "percent_of_heat_by_branch": {"1": 25, "2": 27, "3": 29, "4": 1, "5": 0, "6": 0, "7 to 66": 18}, "modes_that_carry_the_most_heat": [{"branch": 3, "at": "q = (1/7, 0, 1/7)", "equivalent_wavevectors": 12, "frequency_cm-1": 49, "speed_km_per_s": 5.0, "lifetime_ps": 11, "percent_of_heat": 8.9}, {"branch": 3, "at": "q = (1/7, 0, 0)", "equivalent_wavevectors": 6, "frequency_cm-1": 34, "speed_km_per_s": 5.5, "lifetime_ps": 14, "percent_of_heat": 7.1}, {"branch": 2, "at": "q = (1/7, 0, 1/7)", "equivalent_wavevectors": 12, "frequency_cm-1": 32, "speed_km_per_s": 3.4, "lifetime_ps": 17, "percent_of_heat": 6.4}, {"branch": 1, "at": "q = (1/7, 0, 0)", "equivalent_wavevectors": 6, "frequency_cm-1": 19, "speed_km_per_s": 3.0, "lifetime_ps": 42, "percent_of_heat": 6.3}, {"branch": 3, "at": "q = (0, 0, 1/7)", "equivalent_wavevectors": 2, "frequency_cm-1": 41, "speed_km_per_s": 5.8, "lifetime_ps": 24, "percent_of_heat": 5.8}, {"branch": 1, "at": "q = (1/7, 0, 1/7)", "equivalent_wavevectors": 12, "frequency_cm-1": 28, "speed_km_per_s": 2.9, "lifetime_ps": 14, "percent_of_heat": 4.0}, {"branch": 2, "at": "q = (1/7, 0, 0)", "equivalent_wavevectors": 6, "frequency_cm-1": 19, "speed_km_per_s": 3.1, "lifetime_ps": 24, "percent_of_heat": 3.7}, {"branch": 2, "at": "q = (1/7, 1/7, 1/7)", "equivalent_wavevectors": 12, "frequency_cm-1": 42, "speed_km_per_s": 3.0, "lifetime_ps": 10, "percent_of_heat": 2.4}], "heat_capacity_weighted_anharmonic_linewidth_percent_of_frequency": 3.0, "cubic_forces_at_classical_thermal_displacements_percent_of_harmonic": 20, "four_phonon_percent_of_heat_carrying_phonons_scattering": 7, "tunnelling_percent_of_conductivity": 20}, "structure": {"cell": {"a": 9.15, "c": 7.017}, "sites": [["Na", "6c", 0.1364, 0.8636, 0], ["Ca", "6c", 0.4757, 0.5243, 0.3272], ["Ga", "2b", "1/3", "2/3", 0.7064], ["P", "2b", "1/3", "2/3", 0.0551], ["P", "6c", 0.1913, 0.8087, 0.5998]], "relaxed_in": "r²SCAN", "starting_structure": "a measured one from the Crystallography Open Database"}, "ground_state": {"method": "r²SCAN", "program": "dft", "energy_above_hull_meV_per_atom": 0, "magnetic_order": "none"}, "notes_on_the_results": {"notes": ["The conductivity would be 7% higher without four-phonon scattering, and unchanged in the relaxation-time approximation.", "Our own correction for the longest sound waves, which phono3py's mesh samples poorly, gives 15% of the conductivity.", "The grains' walls are taken to scatter every phonon. The conductivity in grains includes 0.37 W/(m K) of tunnelling, which was calculated again with the walls' scattering added to the modes' widths. The values by axis within one grain include tunnelling.", "Tunnelling isn't calculated again for the mean values without four-phonon scattering and with one isotope of each element, but is held at 0.37 W/(m K).", "By the fitted force constants, the lowest optical mode at Γ is 89 cm⁻¹, with 50% of its kinetic energy on Ca, 29% on Na and 21% on P (15% on P1); and the lowest mode of the waves that double the cell, at M, is 50 cm⁻¹, moving the atoms mostly along c, with 33% of its kinetic energy on Ca, 27% on P (19% on P2), 22% on Na and 18% on Ga. A mode can be low because its atoms are heavy, so these shares needn't show which atom is held most loosely.", "A separate calculation of its harmonic spectrum, by frozen waves, found no imaginary mode at its own wavevectors."]}, "run_times": {"this_property": ["Drawing of randomly displaced supercells: 2 s on 4 vCPUs (AMD EPYC).", "r²SCAN single point, 68 runs: from 9 s (66 atoms, 4 k-points) to 39 s (110 atoms, 2×2×2 k-mesh) on 16 vCPUs, summing to 18 min.", "r²SCAN DFPT permittivity and Born charges with their ground state (22 atoms, 80 k-points, further k-points of its own for the field's response): 60 s on 16 vCPUs (AMD EPYC).", "phono3py and FourPhonon, phonon Boltzmann transport with three-phonon scattering and randomly sampled four-phonon processes, after a fit of force constants to given forces (22 atoms, 343 three-phonon q-points): 2.9 min on 16 vCPUs (AMD EPYC).", "Together these used 6.0 vCPU-hours."]}}